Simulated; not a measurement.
{"formula": "La4Mg5Sn6", "space_group": "Cmc2_1", "property": "relaxed structure and formation energy", "method": {"name": "r²SCAN", "program": "dft", "known_error": "On alloys and other crystals with few anions or none in our tests, it missed measured formation enthalpies by 0.05 eV per atom and volumes by 1.5% on average. Its competing phases and elements may have used any of our builds. Put on one zero, their energies agreed within 0.13 meV per atom in nine of ten, but about one magnetic run in fifty ended in another state."}, "notes": ["A learned potential took the relaxation's first steps, and DFT finished it. No distortion of lower symmetry was looked for, except any that an order of spins or orbitals brings, so the crystal may be unstable against one.", "The values with spin–orbit coupling rest on a further run, with no atom moved. All the others leave it out.", "The hull is built from a list of measured and predicted phases of these elements, in the same method. Most of those were relaxed by a learned potential and then loosely by DFT, which in a few left the potential's cell as it was.", "A label such as La1 counts that element's sites, in the structure's order.", "The formation energy is relative to double hcp La, hcp Mg and grey Sn.", "Our list of phases has no other structure of this formula, so none was compared.", "r²SCAN puts grey tin, the reference for Sn, about 0.1 eV per atom too far below white tin, the metal (against the real difference in Mehl et al., arXiv:2010.07168). So a metal's formation energy can be about 0.1 eV too high for each Sn atom, as our fit to measured intermetallics also finds, with a wide scatter. That changes its energy above the hull only where elemental Sn is a competing phase."], "caution": "Some of these results are doubtful; see the notes after them.", "values": {"formation_energy_eV_per_atom": -0.69, "energy_above_hull_meV_per_atom": 0, "cohesive_energy_eV_per_atom": 3.61, "band_gap_eV": 0.0, "states_at_fermi_level_per_eV_per_atom": 0.1, "unenhanced_sommerfeld_coefficient_mJ_per_K2_per_mol_of_atoms": 0.24, "density_g_per_cm3": 5.33, "volume_Å3_per_atom": 28.86, "magnetic_order": "none", "formation_energy_with_spin_orbit_eV_per_atom": -0.693, "band_gap_with_spin_orbit_eV": 0.0, "states_at_fermi_level_with_spin_orbit_per_eV_per_atom": 0.09, "dimensions_of_bonding": 3, "is_polar": true, "nearest_neighbours_Å": {"Mg–Sn": 2.8, "Sn–Sn": 2.87, "La–Sn": 3.26}, "neighbours": {"La1": "7 Sn (1 at 3.38, 4 at 3.43 and 2 at 3.61 Å), 5 Mg (1 at 3.63, 2 at 3.74 and 2 at 4.16 Å) and 2 La at 4.16 and 4.18 Å", "La2": "8 Sn (6 at 3.42 to 3.47 and 2 at 3.94 to 4.18 Å), 5 Mg (2 at 3.45, 1 at 3.49 and 2 at 3.57 Å) and 3 La (1 at 4.18, 1 at 4.28 and 1 at 4.33 Å)", "La3": "6 Sn (3 at 3.30, 1 at 3.33 and 2 at 3.41 Å) and 7 Mg (1 at 3.77, 4 at 3.92 and 2 at 3.96 Å)", "La4": "6 Sn (3 at 3.26, 1 at 3.28 and 2 at 3.35 Å) and 5 Mg (1 at 3.75, 2 at 3.88 and 2 at 3.89 Å)", "Mg1": "4 Sn (1 at 2.87, 1 at 2.89 and 2 at 2.98 Å), 5 Mg (1 at 3.15, 2 at 3.40 and 2 at 3.41 Å) and 2 La at 3.49 and 3.63 Å", "Mg2": "4 Sn (1 at 2.90, 1 at 2.91 and 2 at 3.00 Å), 2 Mg at 3.05 and 3.15 Å and 4 La (2 at 3.89 and 2 at 3.96 Å)", "Mg3 and Mg4": "4 Sn at 2.84 to 3.02 Å, 2 Mg at 3.40 to 3.41 Å and 5 La at 3.57 to 3.92 Å", "Mg5": "4 Sn (2 at 2.80, 1 at 2.90 and 1 at 3.00 Å), 1 Mg at 3.05 Å and 2 La at 3.45 Å", "Sn1": "4 Mg (2 at 2.80 and 2 at 3.00 Å) and 4 La (3 at 3.28 to 3.38 and 1 at 3.94 Å)", "Sn2 and Sn3": "4 Mg at 2.84 to 2.91 Å and 3 La at 3.26 to 3.30 Å", "Sn4": "5 Mg at 2.90 to 3.02 Å and 4 La (2 at 3.42 and 2 at 3.43 Å)", "Sn5": "1 Sn at 2.87 Å, 1 Mg at 2.99 Å and 6 La (2 at 3.35, 2 at 3.43 and 2 at 3.47 Å)", "Sn6": "1 Sn at 2.87 Å, 2 Mg at 2.95 and 3.00 Å and 6 La (2 at 3.41, 2 at 3.44 and 2 at 3.61 Å)"}, "lowest_mixture_of_other_formulas": [{"formula": "La5Mg8Sn8", "space_group": "C2/m", "share_of_atoms": 0.875, "formation_energy_eV_per_atom": -0.637, "structure_is_by_analogy": true}, {"formula": "LaSn", "space_group": "Cmcm", "share_of_atoms": 0.067, "formation_energy_eV_per_atom": -0.919, "structure_is_from": "the Materials Project"}, {"formula": "La3Sn4", "space_group": "Cmcm", "share_of_atoms": 0.058, "formation_energy_eV_per_atom": -0.861, "structure_is_from": "the Materials Project"}], "energy_above_that_mixture_meV_per_atom": -21}, "structure": {"cell": {"a": 4.782, "b": 21.199, "c": 17.085}, "sites": [["La", "4a", 0, 0.0152, 0], ["La", "4a", 0, 0.033, 0.2626], ["La", "4a", 0, 0.1665, 0.8017], ["La", "4a", 0, 0.1758, 0.4434], ["Mg", "4a", 0, 0.1541, 0.1244], ["Mg", "4a", 0, 0.3025, 0.1207], ["Mg", "4a", 0, 0.3422, 0.7661], ["Mg", "4a", 0, 0.3501, 0.482], ["Mg", "4a", 0, 0.4392, 0.1758], ["Sn", "4a", 0, 0.1123, 0.6186], ["Sn", "4a", 0, 0.224, 0.9809], ["Sn", "4a", 0, 0.2301, 0.2647], ["Sn", "4a", 0, 0.43, 0.627], ["Sn", "4a", 0, 0.4302, 0.9026], ["Sn", "4a", 0, 0.4408, 0.3513]], "relaxed_in": "r²SCAN", "before_relaxation": {"source": "a calculated one from the Alexandria database", "space_group": "Cmc2_1", "cell": {"a": 4.796, "b": 21.189, "c": 17.022}, "sites": [["La", "4a", 0, 0.0181, 0], ["La", "4a", 0, 0.0339, 0.264], ["La", "4a", 0, 0.1647, 0.8014], ["La", "4a", 0, 0.1753, 0.444], ["Mg", "4a", 0, 0.1548, 0.1255], ["Mg", "4a", 0, 0.3038, 0.1203], ["Mg", "4a", 0, 0.3414, 0.7702], ["Mg", "4a", 0, 0.3492, 0.482], ["Mg", "4a", 0, 0.4397, 0.1784], ["Sn", "4a", 0, 0.1102, 0.6175], ["Sn", "4a", 0, 0.2249, 0.9793], ["Sn", "4a", 0, 0.2324, 0.2667], ["Sn", "4a", 0, 0.4292, 0.6287], ["Sn", "4a", 0, 0.4297, 0.9081], ["Sn", "4a", 0, 0.4411, 0.3527]]}}, "notes_on_the_results": {"notes": ["The states at the Fermi level are averaged over about 0.1 eV. Its bands overlap so little that this average may be what gives it most of them, so they and the Sommerfeld coefficient are only rough.", "The relaxed crystal is itself among the listed phases, one from Alexandria.", "No moments survive from a start with parallel spins.", "It has no gap, as the valence and conduction bands overlap, by at least 0.14 eV.", "With spin–orbit coupling it has no gap, as the valence and conduction bands overlap by at least 0.05 eV. Without it there is none, as they overlap by at least 0.14 eV. The two overlaps come from different k-points, so a change in them needn't all be the coupling's.", "Its bands, in r²SCAN, touch or overlap only slightly, and that functional can close a real gap."]}, "run_times": {"relaxation_and_ground_state": ["The learned potential PET-MAD, first guess at the structure, which DFT may not use (30 atoms): 13 s on 4 vCPUs (Intel Xeon).", "r²SCAN single point (30 atoms, 12 k-points, spin-polarised): 70 s on 4 vCPUs (Intel Xeon).", "r²SCAN single point, 3 runs (30 atoms): from 32 s (40 k-points, light settings) to 97 s (144 k-points) on 16 vCPUs (Intel Xeon), summing to 3.1 min.", "r²SCAN relaxation (30 atoms, 81 k-points, 5 steps): 1.9 min on 16 vCPUs (Intel Xeon).", "r²SCAN single point with band energies, 3 runs (30 atoms, 81 k-points): from 73 s (bands at 25 k-points) to 2.2 min (bands at 42 k-points) on 16 vCPUs (Intel Xeon), summing to 5.4 min.", "r²SCAN single point with density of states (30 atoms, 24 k-points, 192-point k-mesh for the density of states): 56 s on 16 vCPUs (Intel Xeon).", "r²SCAN+SOC single point with density of states (30 atoms, 24 k-points, 192-point k-mesh for the density of states): 54 min on 16 vCPUs (Intel Xeon).", "r²SCAN+SOC single point with band energies (30 atoms, 24 k-points, bands at 12 k-points): 3.0 min on 16 vCPUs (Intel Xeon).", "Together these used 18 vCPU-hours."]}}